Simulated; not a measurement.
{"material": "amorphous Zn₆₆Hf₁₇Sn₁₇ oxide", "family": "amorphous oxide semiconductors", "design": {"base": "Zn", "second": "Sn", "second_percent": 17, "third": "Hf", "third_percent": 17, "fourth": null, "fourth_percent": 0}, "nominal_atomic_percent": {"Hf": 7.26, "O": 57.26, "Sn": 7.26, "Zn": 28.21}, "method": "One cell of this glass, which learned potentials quenched from the melt and DFT then relaxed. One cell's values scatter about the glass's. Springs kept the hot anions from pairing. So fast a quench leaves more disorder than a real glass has, and the composition may really crystallise or unmix. VASP then calculated the cells in r²SCAN+rVV10 at one k-point, without spin. A learned potential proposes how the ions follow a strain or a field, and directions in which it slides are pinned. That can leave one cell's modulus a fifth too high. The moduli are Voigt's averages, an upper bound. Neighbours are counted within 1.32 times the cation's usual distance to its three nearest anions, and their means are over the cations. The mean bond length averages each kind of bond's median. The formation energy is from the elements' crystals and molecules, with no correction. The electrons' responses are plain r²SCAN's. The spectrum is of independent electrons on a finer mesh, with the empty bands raised by HSE06's shift. Tauc's line is fitted where α is 30,000 to 200,000 per cm, and no gap is given where it ends well below the cells' lowest transitions. The index is at 633 nm, from ε∞ in a finite field, with that spectrum's dispersion.", "check_against_measurements": {"summary": "Against measurements on dense films and bulk glasses of oxides and oxynitrides, this method's mean error, and its root-mean-square error in a change, were: density 1% low and 5% (45 cases); Young's modulus 18% low and 21% (29 cases); index 1% high and 3% (34 cases); dielectric constant κ 3% low and 37% (76 cases); Tauc gap 13% low and 23% (31 cases, and 1 with no value). Over amorphous materials of all sorts, they were 1% high and 2% for 50 bond lengths, and 1% high and 13% for 53 coordination numbers. No formation energy or thermal conductivity was compared.", "properties": {"density": {"bar": "met", "least_change_taken_as_resolved": "12%"}, "Young's modulus": {"bar": "missed, with an error in a change of 21% (23% among films), against a bar of 11% and 64% for predicting no change", "least_change_taken_as_resolved": "26%"}, "refractive index": {"bar": "missed, with an error in a change of 4.1% among films, against a bar of 3.5% and 19% for predicting no change", "least_change_taken_as_resolved": "7%"}, "dielectric constant κ": {"bar": "missed, with an error in a change of 37% (45% among films), against a bar of 15% and 90% for predicting no change", "least_change_taken_as_resolved": "57%"}, "mean bond length": {"bar": "missed, with an error in a change of 2.7% among films, against a bar of 2% and 22% for predicting no change", "least_change_taken_as_resolved": "4%"}, "mean coordination number": {"bar": "missed, with an error in a change of 13% (15% among films), against a bar of 10% and 69% for predicting no change", "least_change_taken_as_resolved": "17%"}}}, "atoms_in_the_cell": {"Hf": 7, "O": 58, "Sn": 8, "Zn": 28}, "density_g_per_cm3": 6.979, "youngs_modulus_gpa": 133.385, "mean_coordination": 5.093, "mean_bond_length_angstrom": 2.046, "formation_energy_ev_per_atom": -2.066, "bulk_modulus_gpa": 137.084, "shear_modulus_gpa": 49.851, "failures": [], "structure_from_the_learned_potential": {"cubic_cell_side_angstrom": 10.586, "positions_angstrom": {"Hf": [[3.412, 3.246, 5.631], [1.384, 6.399, 4.937], [2.629, 4.848, 8.327], [6.502, 10.211, 3.916], [2.597, 1.401, 8.628], [3.378, 0.687, 3.448], [0.705, 5.925, 1.055]], "O": [[4.597, 4.125, 1.216], [5.457, 5.388, 4.209], [7.9, 10.009, 0.294], [0.158, 8.065, 8.648], [3.801, 1.651, 6.962], [8.027, 0.904, 2.908], [4.542, 2.793, 3.978], [1.27, 0.201, 7.671], [2.775, 1.572, 1.652], [6.814, 6.461, 1.186], [7.038, 1.757, 5.387], [4.358, 6.622, 2.169], [8.205, 6.522, 3.85], [0.984, 2.077, 9.781], [6.124, 10.165, 8.154], [2.822, 9.513, 2.245], [1.811, 4.372, 1.904], [7.219, 3.544, 2.651], [9.638, 2.635, 7.67], [2.101, 2.04, 4.443], [10.327, 5.355, 5.833], [3.178, 7.267, 5.003], [8.649, 2.144, 10.353], [6.581, 2.186, 8.191], [8.769, 10.194, 8.435], [10.528, 1.902, 2.141], [7.129, 8.819, 2.506], [6.369, 5.048, 9.532], [5.821, 7.24, 7.232], [5.87, 1.715, 0.116], [0.022, 9.849, 0.704], [0.365, 8.027, 5.859], [9.113, 5.18, 8.677], [1.059, 4.865, 9.731], [1.633, 6.201, 7.249], [1.837, 7.45, 0.621], [7.753, 7.834, 9.314], [1.788, 3.212, 7.117], [7.331, 4.506, 6.127], [4.827, 0.123, 4.995], [4.106, 4.708, 6.838], [9.776, 3.305, 4.35], [4.921, 8.114, 10.454], [8.475, 7.196, 6.741], [5.211, 0.541, 2.466], [2.364, 4.653, 4.561], [2.315, 10.016, 4.741], [3.511, 3.147, 9.387], [3.732, 6.076, 9.403], [9.549, 4.362, 0.799], [5.372, 8.368, 4.181], [3.383, 8.918, 7.494], [10.236, 0.673, 5.56], [9.972, 9.013, 3.317], [9.653, 7.113, 0.562], [7.618, 9.451, 5.515], [0.862, 6.661, 3.039], [3.159, 10.583, 9.927]], "Sn": [[5.036, 5.961, 0.326], [7.281, 0.788, 9.499], [6.394, 6.896, 3.151], [7.322, 8.704, 7.436], [10.086, 3.486, 9.525], [8.751, 2.658, 1.789], [10.185, 6.502, 7.517], [9.464, 8.798, 9.986]], "Zn": [[4.768, 6.299, 5.813], [5.638, 2.593, 2.025], [6.365, 3.573, 4.549], [7.03, 5.649, 7.706], [7.836, 2.87, 6.93], [3.111, 8.811, 0.299], [8.225, 5.843, 10.498], [5.52, 3.286, 9.457], [0.954, 3.197, 3.247], [3.895, 9.089, 5.694], [3.748, 4.861, 3.005], [8.705, 4.951, 4.744], [4.46, 7.83, 8.557], [1.534, 8.757, 7.481], [0.114, 3.423, 6.13], [8.892, 9.961, 2.067], [2.819, 3.305, 0.667], [6.687, 8.488, 0.527], [9.97, 0.682, 7.476], [4.353, 0.632, 0.671], [3.592, 8.047, 3.213], [8.915, 8.038, 4.79], [0.998, 0.948, 0.826], [0.405, 9.66, 4.738], [8.859, 1.536, 4.579], [0.901, 8.593, 2.09], [1.651, 0.891, 5.911], [5.639, 0.95, 6.722]]}}, "structure_relaxed_by_dft": {"cubic_cell_side_angstrom": 10.566, "positions_angstrom": {"Hf": [[3.405, 3.244, 5.626], [1.359, 6.383, 4.928], [2.62, 4.854, 8.314], [6.508, 10.248, 3.94], [2.57, 1.392, 8.639], [3.375, 0.693, 3.445], [0.671, 5.894, 1.063]], "O": [[4.593, 4.136, 1.218], [5.452, 5.391, 4.198], [7.888, 9.999, 0.291], [0.14, 8.048, 8.621], [3.756, 1.637, 6.953], [8.019, 0.914, 2.891], [4.533, 2.798, 3.974], [1.262, 0.181, 7.689], [2.791, 1.578, 1.651], [6.796, 6.47, 1.196], [7.037, 1.692, 5.331], [4.341, 6.628, 2.169], [8.185, 6.528, 3.858], [0.984, 2.084, 9.783], [6.1, 10.131, 8.156], [2.791, 9.509, 2.235], [1.824, 4.375, 1.894], [7.2, 3.553, 2.629], [9.617, 2.609, 7.651], [2.101, 2.032, 4.443], [10.314, 5.319, 5.842], [3.16, 7.235, 4.982], [8.619, 2.15, 10.34], [6.564, 2.177, 8.152], [8.74, 10.169, 8.408], [10.527, 1.9, 2.142], [7.114, 8.834, 2.529], [6.363, 5.047, 9.516], [5.808, 7.224, 7.213], [5.846, 1.706, 0.096], [0.035, 9.828, 0.682], [0.33, 8.013, 5.817], [9.078, 5.146, 8.668], [1.042, 4.858, 9.691], [1.637, 6.226, 7.23], [1.817, 7.409, 0.62], [7.724, 7.815, 9.302], [1.781, 3.224, 7.113], [7.311, 4.457, 6.093], [4.818, 0.154, 4.997], [4.105, 4.695, 6.832], [9.749, 3.314, 4.307], [4.904, 8.122, 10.451], [8.45, 7.144, 6.75], [5.215, 0.557, 2.468], [2.335, 4.633, 4.555], [2.345, 9.991, 4.746], [3.499, 3.152, 9.357], [3.726, 6.083, 9.386], [9.543, 4.358, 0.808], [5.349, 8.394, 4.192], [3.384, 8.91, 7.474], [10.267, 0.691, 5.543], [9.959, 9.017, 3.302], [9.619, 7.1, 0.56], [7.622, 9.424, 5.514], [0.801, 6.617, 3.035], [3.142, 10.553, 9.926]], "Sn": [[5.024, 5.964, 0.333], [7.266, 0.791, 9.474], [6.379, 6.914, 3.158], [7.311, 8.677, 7.423], [10.053, 3.466, 9.503], [8.751, 2.667, 1.801], [10.162, 6.461, 7.526], [9.437, 8.779, 9.965]], "Zn": [[4.758, 6.286, 5.805], [5.63, 2.59, 1.991], [6.356, 3.556, 4.514], [7.035, 5.621, 7.673], [7.831, 2.81, 6.872], [3.064, 8.784, 0.281], [8.178, 5.842, 10.466], [5.507, 3.29, 9.414], [0.974, 3.206, 3.251], [3.931, 9.044, 5.681], [3.729, 4.871, 3.006], [8.693, 4.958, 4.739], [4.471, 7.847, 8.55], [1.537, 8.702, 7.456], [0.111, 3.386, 6.106], [8.882, 9.95, 2.047], [2.829, 3.3, 0.664], [6.658, 8.505, 0.558], [9.953, 0.653, 7.444], [4.367, 0.587, 0.679], [3.575, 8.054, 3.205], [8.934, 8.026, 4.798], [1.024, 0.929, 0.843], [0.447, 9.659, 4.697], [8.891, 1.521, 4.55], [0.881, 8.558, 2.077], [1.721, 0.87, 5.943], [5.6, 0.934, 6.729]]}}, "run_times": ["melt and quench on the learned potential PET-MAD-S 1.6, 6 runs (96 to 103 atoms): 2,173 to 4,240 s each on 16 vCPUs (AMD EPYC, Intel Xeon).", "r²SCAN+rVV10 relaxation in VASP, 6 runs (96 to 103 atoms): 664 to 11,450 s each on 16 vCPUs (AMD EPYC, Intel Xeon).", "r²SCAN response to a field in VASP, 4 runs (96 to 98 atoms): 989 to 2,431 s each on 16 vCPUs (AMD EPYC, Intel Xeon).", "r²SCAN+rVV10 force constants in VASP, 4 runs (96 to 98 atoms): 1,504 to 2,264 s each on 16 vCPUs (AMD EPYC, Intel Xeon).", "r²SCAN+rVV10 elastic constants in VASP, 6 runs (96 to 103 atoms): 2,598 to 10,879 s each on 16 vCPUs (AMD EPYC, Intel Xeon).", "HSE06 levels in VASP, 4 runs (96 to 98 atoms): 245 to 385 s each on 16 vCPUs (AMD EPYC, Intel Xeon).", "r²SCAN optical spectrum in VASP, 4 runs (96 to 98 atoms): 1,182 to 2,114 s each on 16 vCPUs (AMD EPYC)."]}